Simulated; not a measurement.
{"formula": "Hg2P3Cl", "space_group": "C2/c", "property": "point defect", "of": {"defect": "Se on Cl's site"}, "method": {"name": "r²SCAN supercell at one k-point, searched from several starting structures in PBEsol, corrected for its size, and set against HSE06's band edges", "program": "VASP 6.6.1, with our DFT code for the band edges and the permittivity, and pydefect 0.10.1 for the correction", "known_error": "Twenty-four acceptors' levels were 0.26 eV from measured ones on average, and mostly too deep, and localised holes were up to 0.8 eV too deep; formation energies were 0.5 eV off for Schottky and Frenkel pairs, nearly all in halides, and a like calculation of neutral oxygen vacancies was 0.8 eV off."}, "notes": ["Charges from +3 to −1 were calculated, in a supercell of 48 atoms whose images lie 10.2 Å apart. There, at one mean-value k-point, away from Γ, VASP relaxed 20 defect structures with PBEsol, and then, with r²SCAN, the best at each charge that the defect held. A relaxation stops, often at its first step in the second functional, once it is predicted to gain under 4 meV more in the first or 8 meV in the second, and that gain is counted. One that runs out of steps may have up to 50 meV left. The size correction (after Kumagai and Oba) uses a static permittivity of 17 to 22 by axis.", "The remaining notes are on the crystal's structure and ground state.", "The gap in r²SCAN is typically 20 to 30% too narrow, by our tests."], "caution": "Some of these results are doubtful; see the notes after them.", "structure": {"cell": {"a": 7.902, "b": 8.888, "c": 7.697, "beta": 97.99}, "sites": [["Hg", "8f", 0.2238, 0.1352, 0.1673], ["P", "4e", 0, 0.306, 0.25], ["P", "8f", 0.117, 0.4426, 0.4736], ["Cl", "4e", 0, 0.8722, 0.25]], "relaxed_in": "r²SCAN", "starting_structure": "a calculated one from the Materials Project"}, "values": {"host_band_gap_eV": 1.74, "stable_charges": [1, 0, -1], "transition_levels": [{"charges": "+1/0", "above_valence_band_eV": null, "below_conduction_band_eV": null}, {"charges": "0/-1", "above_valence_band_eV": 0.32, "below_conduction_band_eV": 1.43}], "formation_energy_with_fermi_level_at_valence_band_top_eV": {"+2": 1.38, "+1": 1.15, "0": 1.17, "-1": 1.48}, "formation_energy_with_fermi_level_in_mid_gap_eV": 0.61, "growth_for_these_energies": {"favours_the_defect": "most", "chemical_potentials_from_elements_at_0_K_eV": {"Se": -0.49, "Cl": -1.71}, "in_equilibrium_with": ["elemental P", "solid HgP₂ (structure by analogy)", "solid HgSe from the Materials Project"]}, "unpaired_electrons": {"+1": 0, "0": 1, "-1": 0}}, "ground_state": {"method": "r²SCAN", "program": "our DFT code", "energy_above_hull_meV_per_atom": 0, "magnetic_order": "none"}, "notes_on_the_results": {"notes": ["Aligned by the mean electrostatic potential, HSE06's valence-band top lies 0.23 eV below r²SCAN's, and its conduction-band bottom 0.13 eV above r²SCAN's, whose gap is 1.39 eV with the supercell's settings. These values leave out spin–orbit coupling, which hardly changes the ground state's gap. Unless it is said below, a deep level stays put while those edges move, so its depth changes by that edge's shift.", "The level (+1/0) isn't settled, since if the localised hole comes out too deep, it comes out too near the valence band. The crossing (+1/−1) doesn't depend on that, and lies 0.17 eV above the valence-band top. At the level (0/−1) the hole is localised on a single Se (one with 5 Hg neighbours), though it is at the point of spreading. Its energy is taken from the orbital that it empties, in the distorted cell with that orbital filled, since r²SCAN would spread it out, and moves with the valence-band top from r²SCAN to HSE06. In our tests holes that spread this far over their neighbours came out 0.2 to 0.3 eV too deep in a cell of the usual size. So this acceptor may really be shallow.", "At a charge of −1, it has 6 Hg at 2.80 to 3.57 Å, where Cl had 6 Hg at 3.04 to 3.45 Å. At a charge of +1, it has 4 Hg at 2.69 to 3.19 Å, where Cl had 6 Hg at 3.04 to 3.45 Å (of which 2 Hg are now 3.59 to 4.60 Å away), and lies 1.0 Å off the site. At a charge of 0 the defect has the localised hole. 54% of its orbital is on one Se. The Se's 5 bonds to Hg, of 2.80 to 3.15 Å, lengthen by between 0.03 and 0.16 Å.", "The following capture's numbers are only for information, and aren't settled, since the carrier is loosely trapped, and in GaN such a one's emission came out 0.8 eV too low. At a charge of 0 the defect can capture an electron from the conduction-band bottom, which frees 1.43 eV. The atoms then move, by 4.4 amu^½ Å in mass-weighted distance, and give 0.23 eV to phonons, so the emission peaks at 1.20 eV. Of that relaxation, 0.10 eV is the correction for the cell's size, mostly for the ions' polarisation beyond it. The motion and its forces are only those within the cell. By the forces that set off that motion, the phonons' mean energy is 12 meV, and so the Huang–Rhys factor is 18. That makes the band 0.12 eV wide at half its height in the cold, and 0.26 eV at 300 K. The two states' parabolas cross 1.6 eV up, which is the classical barrier to capture without light. Any error in HSE06's gap passes into these energies.", "These numbers aren't settled, and are only for information. With the Fermi level at the valence-band top, the formation energy came out at 2.11 eV at a charge of +3. Counted from the valence-band top, the runs put the level (+1/0) at 0.02 eV.", "Cl₂ is taken as no richer than at 1000 K and 1 bar, and all else is at 0 K. With the Fermi level less than 0.26 eV below the conduction-band bottom its energy is below zero, so it would form until it had pushed the Fermi level back.", "The charge 0 is stable by only 0.15 eV, which is within this method's error, so it may not be stable at all. Only the nearest neighbours are listed, so longer bonds may be left out."]}, "run_times": {"this_property": ["Our DFT code, r²SCAN single point (12 atoms, 36 k-points): 8 s on 4 vCPUs (AMD EPYC).", "Our DFT code, r²SCAN single point (12 atoms, 192 k-points): 7 s on 16 vCPUs (AMD EPYC).", "Our DFT code, HSE06 single point with band energies (12 atoms, 63 k-points, bands at 3 k-points): 2.4 min on 16 vCPUs (AMD EPYC).", "Our DFT code, r²SCAN single point with band energies (12 atoms, 75 k-points, bands at 4 k-points): 11 s on 4 vCPUs (AMD EPYC).", "Our DFT code, r²SCAN DFPT Γ-point phonons, permittivity and Born charges with their ground state (12 atoms, 60 k-points, further k-points of its own for the field's response): 69 s on 16 vCPUs (Intel Xeon).", "pydefect, finite-size charge corrections, 45 runs: 2 to 4 s each on 4 vCPUs, summing to 2.3 min.", "Its runs, timed or not, include those on the perfect crystal, and any on an element, but not those behind its hull of competing phases."]}}